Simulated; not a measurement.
{"material": "P4/nmm InBi(001) on P-4m2 Ga₂AsP(001) [zincblende (100)]", "family": "metals on semiconductors and insulators", "design": {"substrate": "Ga2AsP", "film": "InBi", "fit": 1}, "method": "One abrupt interface between two stoichiometric slabs in vacuum, at 0 K, with the film strained to the substrate. Indices are on the axes of each space group's standard setting. Each crystal was relaxed beforehand in r²SCAN+rVV10 in VASP. The learned potential PET-MAD ranked its faces and endings, and with D3 chose the arrangement, and but for magnetic metals and some other magnets set the film's thinning and inner displacements and each slab's far face, which DFT holds as they are. r²SCAN+rVV10 in our DFT code (PAW, 480 eV, dipole correction) relaxed up to 6 Å on each side of the interface, and the same atoms of each slab alone, for up to three pairs of endings. The values are those of the pair with the highest work of separation less the cost of its two cuts, which is the potential's less what the bare slabs gain in DFT. Band edges are those of the unstrained bulk crystals in HSE06, plus any spin–orbit shift from r²SCAN in VASP, lined up by the atoms' potentials in each slab's middle, and followed to the interface along any field there.", "check_against_measurements": {"summary": "The barriers were compared with published measurements on 249 pairs, whatever face was measured and with a pair's two barriers related by its measured gap, and were 0.45 eV off for electrons and 0.53 for holes (root mean square), with the largest misses on wide gaps. Their differences between two substrates under one metal beat predicting none, though for electrons only narrowly without the gaps of over 5 eV, but those between two metals on one substrate didn't: they were 0.44 eV off against 0.38, though 70% of those measured at 0.2 eV or more had the right sign. The works were compared with those of 62 pairs, mostly from liquid drops on ceramics or glass and then raised by 28% (the median by which the solid metals' calculated surface energies exceed their liquids' measured surface tensions), and were 0.76 J/m² too high on average, most of all on nitrides, SiC and diamond, and their differences were worse than predicting none (1.04 against 0.54 J/m²). The dipole is unchecked. Where two metals' barriers were calculated to differ by 0.65 eV or more, the measured difference was typically a third of that, so a ranking of metals is the calculation's, and may not hold in real contacts. The 25 electron barriers that were calculated at 0.6 eV or less, with 1.5 eV or more for holes, were 0.5 eV too low on average. About a fifth of the library was added after this comparison: most of its magnets, ordered alloys and semimetals, every crystal of over 24 atoms, and those with Pr, Nd or a noble gas. Eleven electron barriers with those metals, seven of them Cr's, were then 0.77 eV off, or 0.43 without Cr on BN, which was 2.2 eV too low. Three more were stopped unfinished.", "properties": {"electron barrier": {"bar": "missed, with an error in a change of substrate of 0.63 eV, against a bar of 0.40 and 1.31 for predicting no change", "least_change_taken_as_resolved": "0.65 eV"}, "hole barrier": {"bar": "missed, with an error in a change of substrate of 0.80 eV, against a bar of 0.40 and 1.71 for predicting no change", "least_change_taken_as_resolved": "0.8 eV"}}, "failed": {"a barrier's change between two metals on one substrate": "an error of 0.44 eV, against a bar of 0.40 and 0.38 for predicting no change", "work of separation": "an error in a change of 1.04 J/m², against a bar of 0.45 and 0.54 for predicting no change"}}, "warnings": ["Under this face, Ga₂AsP's ordered cell has planes with unlike shares of As and P, where a random alloy's are alike. So its bare levels and the values belong to this ordering and ending, and needn't be the alloy's.", "Ga₂AsP is a small ordered cell, which stands for a crystal whose mixed atoms are usually disordered. Its gap and band edges may differ from a random one's by a few tenths of an eV.", "Nothing tests how far the two crystals would react in time, or whether this interface could be grown. Other faces, endings or oxygen contents can give very different values."], "caution": "Some of these results are doubtful; see the notes after them.", "substrate": {"formula": "Ga2AsP", "space_group": "P-4m2", "lattice_lengths_A": [3.912, 3.912, 5.561], "face": "(001)", "cells_in_the_ending": 2, "outer_planes_before_relaxing": "Ga, P₂ at 1.3 Å, Ga₂ at 2.7 Å", "on_the_relaxed_bare_face": "each element's outermost atom lies at a depth of 0.0 Å for Ga, 0.2 Å for P and 3.1 Å for As", "hse06_gap_eV": 1.76, "r2scan_rvv10_gap_without_spin_orbit_coupling_eV": 1.45, "spin_orbit_coupling_included": true, "bare_ionisation_energy_eV": 5.08, "bare_electron_affinity_eV": 3.32}, "film": {"formula": "InBi", "space_group": "P4/nmm", "lattice_lengths_A": [4.867, 4.867, 5.165], "face": "(001)", "cells_in_the_ending": 1, "outer_planes_before_relaxing": "Bi, In₂ at 1.9 Å", "on_the_relaxed_bare_face": "each element's outermost atom lies at a depth of 0.0 Å for Bi and 1.8 Å for In", "note": "The lattice lengths are the unstrained crystal's, and the bare levels the strained film's.", "bare_work_function_eV": 4.54}, "fit": "5 cells of InBi(001) on 8 of Ga₂AsP(001), with [2-10] along [110], in 122.4 Å² and 188 atoms; the film is strained by +1.7% and +1.7% in the plane and −3.8% along its normal", "values": {"electron_barrier_eV": 1.48, "hole_barrier_eV": 0.28, "work_of_separation_J_per_m2": 0.39, "shortest_distance_across_A": 2.69, "interface_dipole_eV": -0.26}, "standard_errors": {}, "definitions": {"electron_barrier_eV": "The substrate's conduction edge less the Fermi level.", "hole_barrier_eV": "The Fermi level less the substrate's valence edge.", "work_of_separation_J_per_m2": "The energy to part the interface into two relaxed slabs, with the film still strained.", "shortest_distance_across_A": "The shortest distance between an atom of the substrate and one of the film.", "interface_dipole_eV": "How far joining raises the film's levels against the substrate's, from where a common vacuum level puts them."}, "search": ["the learned potential PET-MAD, with D3's dispersion, relaxed 32 placings of 2 pairs of endings, and has a work of separation of 0.41 J/m² for this one", "Ga₂AsP(001) is made neutral by a partly filled outer plane, and ends, before relaxing and in 2 cells of its face, in Ga, P₂ at 1.3 Å, Ga₂ at 2.7 Å", "InBi ends, before relaxing and in one cell of its face, in Bi, In₂ at 1.9 Å", "Ga₂AsP's indices are on its ordered cell's axes, and its (001) is the (100) face of its parent zincblende"], "other_endings": ["in the same DFT with Ga₂AsP ending in Ga, As₂ at 1.4 Å, Ga₂ at 2.9 Å, which ranks 0.05 J/m² behind: electron barrier 1.57 eV, hole barrier 0.19 eV, dipole −0.21 eV and work of separation 0.35 J/m², with a bare ionisation energy of 4.94 eV for Ga₂AsP and Bi–Ga nearest across (its joined cell's furthest atom, of Ga, moved 0.99 Å)"], "bonding": "shortest distance across 2.69 Å (Bi–Ga, the film's atom first); contacts within 1.17 times their covalent radii and 0.7 Å of both atoms' shortest: Bi–Ga 4.1 per nm² at 2.69–3.14 Å, Bi–P 4.1 per nm² at 2.71–2.98 Å, In–Ga 0.8 per nm² at 2.96 Å", "structure": {"cell_A": [[7.824, 7.824, 0.0], [-7.824, 7.824, 0.0], [0.0, 0.0, 50.4]], "symbols": "Ga As As Ga Ga P P Ga Ga As As Ga Ga P P Ga Ga As As Ga Ga P P Ga Ga As As Ga Ga P P Ga Ga As As Ga Ga P P Ga Ga As As Ga Ga P P Ga Ga As As Ga Ga P P Ga Ga As As Ga Ga P P Ga Ga As As Ga Ga P P Ga Ga As As Ga Ga P P Ga Ga As As Ga Ga P P Ga Ga As As Ga Ga P P Ga Ga As As Ga Ga P P Ga Ga As As Ga Ga P P Ga Ga As As Ga Ga P P Ga Ga As As Ga Ga P P Ga Bi In In Bi Bi In In Bi Bi In In Bi Bi In In Bi Bi In In Bi Bi In In Bi Bi In In Bi Bi In In Bi Bi In In Bi Bi In In Bi Bi In In Bi Bi In In Bi Bi In In Bi Bi In In Bi Bi In In Bi", "substrate_atoms": 128, "positions_from_the_learned_potential_A": [[-1.96, 3.92, 7.22], [7.5, 7.83, 7.34], [0.32, 3.92, 7.34], [0.0, 5.87, 8.87], [-0.0, 1.96, 8.86], [-5.87, 9.77, 10.24], [1.96, 5.88, 10.24], [1.96, 3.91, 11.57], [-1.96, 3.91, 11.57], [0.0, 0.0, 13.01], [0.0, 3.91, 13.01], [0.0, 5.87, 14.45], [0.0, 1.96, 14.45], [1.96, 1.96, 15.79], [1.96, 5.87, 15.79], [1.96, 3.91, 17.13], [-1.96, 3.91, 17.13], [0.0, 0.0, 18.57], [0.0, 3.91, 18.57], [0.0, 5.87, 20.01], [0.0, 1.96, 20.01], [1.96, 1.96, 21.35], [1.96, 5.87, 21.35], [1.98, 3.91, 22.71], [-1.94, 3.91, 22.7], [-7.81, 7.84, 24.14], [0.02, 3.94, 24.13], [-0.04, 5.85, 25.64], [-0.02, 2.0, 25.58], [-5.88, 9.63, 26.99], [1.96, 6.01, 26.96], [2.56, 3.92, 27.58], [-5.87, 7.83, 7.22], [3.59, 11.74, 7.34], [-3.59, 7.83, 7.34], [-3.91, 9.78, 8.87], [-3.91, 5.87, 8.86], [-1.96, 5.86, 10.24], [-1.95, 9.79, 10.24], [-1.96, 7.82, 11.57], [-5.87, 7.82, 11.57], [-3.91, 3.91, 13.01], [-3.91, 7.82, 13.01], [-3.91, 9.78, 14.45], [-3.91, 5.87, 14.45], [-1.96, 5.87, 15.79], [-1.96, 9.78, 15.79], [-1.96, 7.82, 17.13], [-5.87, 7.82, 17.13], [-3.91, 3.91, 18.57], [-3.91, 7.82, 18.57], [-3.91, 9.78, 20.01], [-3.91, 5.87, 20.01], [-1.96, 5.87, 21.35], [-1.96, 9.78, 21.35], [-1.95, 7.82, 22.7], [-5.86, 7.83, 22.7], [-3.93, 3.93, 24.07], [-3.91, 7.79, 24.12], [-3.93, 9.7, 25.58], [-3.86, 5.84, 25.57], [-1.99, 5.62, 26.97], [-1.96, 9.7, 26.98], [-2.13, 7.61, 28.11], [1.96, 7.83, 7.22], [3.59, 3.92, 7.34], [4.23, 7.83, 7.34], [3.91, 9.78, 8.87], [3.91, 5.87, 8.86], [-1.96, 13.69, 10.24], [-1.95, 1.96, 10.24], [5.87, 7.82, 11.57], [1.96, 7.82, 11.57], [3.91, 3.91, 13.01], [3.91, 7.82, 13.01], [3.91, 9.78, 14.45], [3.91, 5.87, 14.45], [-1.96, 13.69, 15.79], [-1.96, 1.96, 15.79], [5.87, 7.82, 17.13], [1.96, 7.82, 17.13], [3.91, 3.91, 18.57], [3.91, 7.82, 18.57], [3.91, 9.78, 20.01], [3.91, 5.87, 20.01], [-1.96, 13.69, 21.35], [-1.96, 1.96, 21.35], [5.89, 7.82, 22.69], [1.92, 7.82, 22.69], [-3.89, 11.72, 24.18], [3.91, 7.84, 24.05], [3.88, 9.79, 25.47], [3.87, 5.95, 25.52], [5.87, 5.9, 26.88], [-2.03, 2.27, 26.81], [5.94, 8.03, 27.7], [-1.96, 11.74, 7.22], [-0.32, 7.83, 7.34], [0.32, 11.74, 7.34], [0.0, 13.7, 8.87], [-0.0, 9.79, 8.86], [1.96, 9.77, 10.24], [-5.87, 5.88, 10.24], [1.96, 11.74, 11.57], [-1.96, 11.74, 11.57], [0.0, 7.82, 13.01], [0.0, 11.74, 13.01], [-0.0, 13.69, 14.45], [-0.0, 9.78, 14.45], [1.96, 9.78, 15.79], [1.96, 13.69, 15.79], [1.96, 11.74, 17.13], [-1.96, 11.74, 17.13], [0.0, 7.82, 18.57], [0.0, 11.74, 18.57], [-0.0, 13.69, 20.01], [-0.0, 9.78, 20.01], [1.96, 9.78, 21.35], [1.96, 13.69, 21.35], [1.94, 11.74, 22.69], [-1.95, 11.74, 22.71], [-0.02, 7.8, 24.16], [-0.01, 11.72, 24.16], [0.09, 13.71, 25.57], [0.07, 9.75, 25.61], [2.02, 9.5, 26.91], [-5.8, 5.95, 26.98], [1.99, 11.6, 27.73], [3.38, 7.96, 43.18], [1.04, 8.73, 41.43], [2.61, 5.6, 41.43], [0.26, 6.38, 39.58], [3.38, 7.95, 38.35], [1.03, 8.73, 36.48], [2.6, 5.6, 36.48], [0.25, 6.38, 34.62], [3.29, 7.93, 33.5], [0.91, 8.51, 31.72], [2.98, 5.59, 31.1], [0.32, 6.63, 29.5], [0.25, 14.22, 43.18], [5.73, 7.16, 41.43], [-0.52, 11.86, 41.43], [-2.87, 12.64, 39.58], [0.25, 14.21, 38.35], [5.73, 7.16, 36.48], [-0.53, 11.86, 36.48], [-2.88, 12.64, 34.62], [0.56, 14.24, 33.62], [5.69, 6.91, 31.78], [-0.98, 12.0, 31.62], [-2.66, 11.73, 28.69], [1.82, 3.26, 43.18], [-0.53, 4.04, 41.43], [-6.78, 8.73, 41.43], [-1.31, 1.69, 39.58], [1.82, 3.25, 38.35], [-0.53, 4.03, 36.48], [-6.79, 8.73, 36.48], [-1.31, 1.69, 34.62], [1.83, 3.5, 33.14], [-0.45, 4.29, 31.27], [-6.69, 8.7, 31.7], [-1.31, 1.43, 30.09], [-1.31, 9.52, 43.18], [-3.66, 10.29, 41.43], [-2.09, 7.17, 41.43], [-4.44, 7.95, 39.58], [-1.31, 9.51, 38.35], [-3.66, 10.29, 36.48], [-2.1, 7.16, 36.48], [-4.44, 7.95, 34.62], [-1.58, 9.48, 33.3], [-3.85, 10.12, 31.23], [-2.25, 7.24, 31.23], [-4.85, 7.81, 29.15], [-2.88, 4.83, 43.18], [-5.22, 5.6, 41.43], [4.17, 10.3, 41.43], [1.82, 11.08, 39.58], [-2.88, 4.82, 38.35], [-5.23, 5.6, 36.48], [4.16, 10.29, 36.48], [1.82, 11.08, 34.62], [-2.69, 4.81, 33.28], [-5.07, 5.79, 31.56], [4.16, 10.23, 31.74], [1.63, 11.17, 30.37]], "relaxed_positions_A": [[-1.96, 3.92, 7.22], [7.5, 7.83, 7.34], [0.32, 3.92, 7.34], [0.0, 5.87, 8.87], [-0.0, 1.96, 8.86], [-5.87, 9.77, 10.24], [1.96, 5.88, 10.24], [1.96, 3.91, 11.57], [-1.96, 3.91, 11.57], [0.0, 0.0, 13.01], [0.0, 3.91, 13.01], [0.0, 5.87, 14.45], [0.0, 1.96, 14.45], [1.96, 1.96, 15.79], [1.96, 5.87, 15.79], [1.96, 3.91, 17.13], [-1.96, 3.91, 17.13], [0.0, 0.0, 18.57], [0.0, 3.91, 18.57], [0.0, 5.87, 20.01], [0.0, 1.96, 20.01], [1.96, 1.96, 21.35], [1.96, 5.87, 21.35], [1.97, 3.91, 22.71], [-1.95, 3.91, 22.69], [-7.82, 7.83, 24.15], [0.01, 3.94, 24.13], [-0.06, 5.84, 25.65], [-0.06, 1.99, 25.57], [-5.91, 9.65, 26.96], [1.98, 5.99, 26.91], [2.58, 3.91, 27.61], [-5.87, 7.83, 7.22], [3.59, 11.74, 7.34], [-3.59, 7.83, 7.34], [-3.91, 9.78, 8.87], [-3.91, 5.87, 8.86], [-1.96, 5.86, 10.24], [-1.95, 9.79, 10.24], [-1.96, 7.82, 11.57], [-5.87, 7.82, 11.57], [-3.91, 3.91, 13.01], [-3.91, 7.82, 13.01], [-3.91, 9.78, 14.45], [-3.91, 5.87, 14.45], [-1.96, 5.87, 15.79], [-1.96, 9.78, 15.79], [-1.96, 7.82, 17.13], [-5.87, 7.82, 17.13], [-3.91, 3.91, 18.57], [-3.91, 7.82, 18.57], [-3.91, 9.78, 20.01], [-3.91, 5.87, 20.01], [-1.96, 5.87, 21.35], [-1.96, 9.78, 21.35], [-1.95, 7.82, 22.7], [-5.87, 7.82, 22.69], [-3.93, 3.93, 24.08], [-3.91, 7.78, 24.12], [-3.93, 9.69, 25.57], [-3.84, 5.84, 25.6], [-1.99, 5.62, 27.04], [-1.96, 9.67, 26.96], [-2.2, 7.63, 28.16], [1.96, 7.83, 7.22], [3.59, 3.92, 7.34], [4.23, 7.83, 7.34], [3.91, 9.78, 8.87], [3.91, 5.87, 8.86], [-1.96, 13.69, 10.24], [-1.95, 1.96, 10.24], [5.87, 7.82, 11.57], [1.96, 7.82, 11.57], [3.91, 3.91, 13.01], [3.91, 7.82, 13.01], [3.91, 9.78, 14.45], [3.91, 5.87, 14.45], [-1.96, 13.69, 15.79], [-1.96, 1.96, 15.79], [5.87, 7.82, 17.13], [1.96, 7.82, 17.13], [3.91, 3.91, 18.57], [3.91, 7.82, 18.57], [3.91, 9.78, 20.01], [3.91, 5.87, 20.01], [-1.96, 13.69, 21.35], [-1.96, 1.96, 21.35], [5.89, 7.82, 22.67], [1.91, 7.82, 22.69], [-3.9, 11.71, 24.17], [3.91, 7.84, 24.04], [3.86, 9.78, 25.47], [3.89, 5.94, 25.51], [5.86, 5.89, 26.9], [-2.05, 2.25, 26.82], [5.95, 8.03, 27.73], [-1.96, 11.74, 7.22], [-0.32, 7.83, 7.34], [0.32, 11.74, 7.34], [0.0, 13.7, 8.87], [-0.0, 9.79, 8.86], [1.96, 9.77, 10.24], [-5.87, 5.88, 10.24], [1.96, 11.74, 11.57], [-1.96, 11.74, 11.57], [0.0, 7.82, 13.01], [0.0, 11.74, 13.01], [0.0, 13.69, 14.45], [0.0, 9.78, 14.45], [1.96, 9.78, 15.79], [1.96, 13.69, 15.79], [1.96, 11.74, 17.13], [-1.96, 11.74, 17.13], [0.0, 7.82, 18.57], [0.0, 11.74, 18.57], [0.0, 13.69, 20.01], [0.0, 9.78, 20.01], [1.96, 9.78, 21.35], [1.96, 13.69, 21.35], [1.93, 11.74, 22.69], [-1.95, 11.73, 22.7], [-0.02, 7.79, 24.16], [-0.01, 11.71, 24.17], [0.08, 13.69, 25.58], [0.08, 9.74, 25.62], [2.02, 9.48, 26.93], [-5.81, 5.94, 26.97], [1.98, 11.6, 27.71], [3.39, 8.01, 43.29], [1.04, 8.78, 41.54], [2.61, 5.66, 41.54], [0.27, 6.43, 39.69], [3.39, 8.0, 38.46], [1.04, 8.78, 36.6], [2.61, 5.65, 36.59], [0.26, 6.43, 34.74], [3.31, 8.03, 33.51], [0.9, 8.54, 31.74], [2.98, 5.71, 31.21], [0.53, 6.66, 29.4], [0.26, 14.27, 43.29], [5.74, 7.22, 41.54], [-0.52, 11.91, 41.54], [-2.86, 12.69, 39.69], [0.26, 14.26, 38.46], [5.74, 7.21, 36.6], [-0.52, 11.91, 36.59], [-2.87, 12.69, 34.74], [0.57, 14.22, 33.63], [5.68, 6.99, 31.76], [-0.87, 12.07, 31.79], [-2.59, 11.69, 28.66], [1.82, 3.31, 43.29], [-0.52, 4.09, 41.54], [-6.77, 8.78, 41.54], [-1.3, 1.74, 39.69], [1.82, 3.3, 38.46], [-0.52, 4.08, 36.6], [-6.78, 8.78, 36.59], [-1.31, 1.74, 34.74], [1.89, 3.56, 33.15], [-0.37, 4.41, 31.25], [-6.8, 8.72, 31.79], [-1.28, 1.54, 30.06], [-1.31, 9.57, 43.29], [-3.65, 10.35, 41.54], [-2.08, 7.22, 41.54], [-4.43, 8.0, 39.69], [-1.3, 9.56, 38.46], [-3.65, 10.34, 36.6], [-2.09, 7.22, 36.59], [-4.44, 8.0, 34.74], [-1.6, 9.49, 33.2], [-3.93, 10.04, 31.23], [-2.19, 7.23, 31.09], [-4.97, 7.89, 29.07], [-2.87, 4.88, 43.29], [-5.22, 5.65, 41.54], [4.18, 10.35, 41.54], [1.83, 11.13, 39.69], [-2.87, 4.87, 38.46], [-5.22, 5.65, 36.6], [4.17, 10.35, 36.59], [1.82, 11.13, 34.74], [-2.65, 4.91, 33.21], [-5.06, 5.84, 31.54], [4.17, 10.3, 31.73], [1.62, 11.18, 30.34]], "largest_force_eV_per_A": 0.064}, "notes_on_the_results": {"known_limit": "Against measurements of liquid metals on crystals with a gap, this method's works of separation did worse than predicting no change. They are those of ideal, clean faces, and can be many times the measured ones, above all on diamond, SiC and nitrides. ", "warnings": ["Ga₂AsP's bare levels, and so the dipole, are those of its partly filled plane, and may be far from a real surface's. So may the line-up, where the crystals hardly bond.", "The joined cell has rearranged, moving an atom of Bi in InBi by 1.5 Å, and another search could end elsewhere.", "The calculated cell of InBi differs in shape from its measured one by over 5%, so the fit and the strains may not be the real crystal's.", "In the joined cell, through much of the slab of InBi, some distances between neighbours have changed by about 0.4 Å beyond any strain, so it may no longer have the structure that is named."]}, "run_times": ["structure search with the learned potential PET-MAD and D3 (188 atoms): 534 s on 16 vCPUs (AMD EPYC).", "r²SCAN+rVV10 potentials and edges of a bulk crystal in our DFT code (4 atoms): 7 s on 16 vCPUs (Intel Xeon).", "HSE06 band edges of a bulk crystal in our DFT code (4 atoms): 6 s on 16 vCPUs (AMD EPYC).", "r²SCAN+rVV10 relaxation of a slab in our DFT code, 5 runs (60 to 188 atoms): 38 to 725 s each on 16 vCPUs (AMD EPYC).", "r²SCAN+rVV10 single point of a slab in our DFT code, 2 runs (188 atoms): 577 to 750 s each on 60 vCPUs (AMD EPYC, Intel Xeon).", "r²SCAN+rVV10 single point of a slab in our DFT code, 3 runs (60 to 128 atoms): 55 to 322 s each on 16 vCPUs (AMD EPYC)."]}